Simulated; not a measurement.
{"formula": "Ca4MnN4", "space_group": "Pnma", "property": "orbital make-up of the electronic states", "method": {"name": "r²SCAN, with Löwdin's projections of the states", "program": "our DFT code", "known_error": "In our tests on 61 crystals, our DFT code and VASP agreed within 0.05 eV on a centre and 1 point on a share nine times in ten, but another choice of orbitals often changes a share by 10 to 60% of itself, and typically moves a centre by 0.1 eV, or by 0.3 for an early metal's d and 0.7 for a metal's p."}, "notes": ["Our DFT code projects the states on free atoms' orbitals, made orthogonal by Löwdin's method, and our own script averages over energy, so counts and shares are approximate.", "A shell's centre is the mean energy of the middle 80% of its filled states, over all its element's atoms, and its marks are the means around their 10% and 90% points. Its count includes its share of the bonds, so a formally empty shell has one too.", "What a shell has below the lowest energy that is counted, as in the 2s bands of N, O and F, is left out, so its count can be short.", "Energies are from the valence-band top, and states are counted down to −12 eV. A shell may have gaps between its marks, so its centre is a mean and needn't be a level. Weight in a distant band can pull a mark far out, and the centre too.", "The shares of the highest filled and the lowest empty state are means over any states that are degenerate with them. Those within 0.3 eV can differ, since a flatter band nearby can outweigh that state.", "The rest of the states lies in shells that aren't named, such as most elements' outer s, or in no orbital, as between the atoms. Most metals' empty p shells aren't projected on, so their neighbours' counts and shares take in part of that weight.", "The empty d shell of Ca is projected on for the shares, and not for the counts.", "The d shell of Ca is wide enough to take in part of the neighbours' states, so its weight in the filled states can be too high.", "The remaining notes are on the crystal's structure and ground state.", "r²SCAN can choose the wrong magnetic order, or give one to a crystal that really has none."], "caution": "The crystal's structure or ground state is in some doubt; see the notes after the results.", "structure": {"cell": {"a": 11.037, "b": 4.892, "c": 10.844}, "sites": [["Ca", "4c", 0.0599, 0.25, 0.1122], ["Ca", "4c", 0.2309, 0.25, 0.4748], ["Ca", "4c", 0.3696, 0.25, 0.1573], ["Ca", "4c", 0.4029, 0.25, 0.8162], ["Mn", "4c", 0.1309, 0.25, 0.8504], ["N", "4c", 0.0751, 0.25, 0.3309], ["N", "4c", 0.1762, 0.25, 0.7029], ["N", "4c", 0.2369, 0.25, 0.9746], ["N", "4c", 0.4865, 0.25, 0.6053]], "relaxed_in": "r²SCAN", "starting_structure": "a calculated one from the Materials Project"}, "values": {"filled_shells": {"Mn 3d": {"electrons_per_atom": 5.3, "centre_eV": -3.23, "lower_mark_eV": -4.8, "upper_mark_eV": -0.6}, "N 2p": {"electrons_per_atom": 4.5, "centre_eV": -2.53, "lower_mark_eV": -4.4, "upper_mark_eV": -0.6}}, "shares_within_0.3_eV_of_the_valence_band_top_percent": {"Mn 3d": 44, "N 2p": 44, "Ca 3d": 10, "the rest": 3}, "shares_within_0.3_eV_of_the_conduction_band_bottom_percent": {"Mn 3d": 54, "N 2p": 33, "Ca 3d": 10, "the rest": 3}, "shares_of_the_highest_filled_state_percent": {"Mn 3d": 45, "N 2p": 45, "Ca 3d": 8, "the rest": 2}, "shares_of_the_lowest_empty_state_percent": {"Mn 3d": 56, "N 2p": 29, "Ca 3d": 11, "the rest": 3}}, "ground_state": {"method": "r²SCAN", "program": "our DFT code", "energy_above_hull_meV_per_atom": 66, "magnetic_order": "antiferromagnetic"}, "notes_on_the_results": {"notes": ["The remaining notes are on the crystal's structure and ground state.", "Without a U, the gap in r²SCAN of a compound with moments on an open d shell can be several times too narrow."]}, "run_times": {"this_property": ["Our DFT code, r²SCAN single point with density of states, 2 runs (72 atoms, 3×3×3 k-mesh, 150-point k-mesh for the density of states, spin-polarised): 6.7 to 12 min each on 16 vCPUs.", "Of these, the runs added for the analysis of the shells (methods run: r²SCAN) used 1.8 vCPU-hours.", "Of these, the runs added for the analysis of the band edges (methods run: r²SCAN) used 3.2 vCPU-hours.", "A calculation may also rest on runs that weren't added for it."]}}